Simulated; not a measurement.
{"formula": "TbS2", "space_group": "P2_1/c", "property": "Bader charges", "method": {"name": "r²SCAN, with Bader's analysis of the density", "program": "our DFT code", "known_error": "In our tests on ten compounds of lanthanides with 4f in the core, our DFT code's charge on the lanthanide was 0.03 to 0.08 e higher than VASP's, and no other element's differed by more."}, "notes": ["Sites are numbered by element in the order of the structure's list, and are given only where an element's atoms differ by 0.05 e or more.", "A Bader charge is not an oxidation state: in a salt it's usually smaller, and in an alloy it also counts how the atoms share the space.", "Our own script averages the atoms' charges, and gives any maximum of the density on a bond between two like atoms of a non-metal or metalloid to those atoms.", "The remaining notes are on the crystal's structure and ground state.", "Tb is calculated as trivalent, with its 4f electrons held in the core, so their moment and levels are left out. Its PAW file is pslibrary's, regenerated with an added f projector that was set by agreement with VASP."], "values": {"mean_charges_e": {"Tb": 1.95, "S": -0.98}, "charges_of_unlike_sites_e": {"S1": -1.3, "S2": -0.66}, "mean_basin_volumes_Å3": {"Tb": 15.5, "S": 22.7}}, "structure": {"cell": {"a": 7.911, "b": 3.918, "c": 7.863, "beta": 90.13}, "sites": [["Tb", "4e", 0.2249, 0.2116, 0.3709], ["S", "4e", 0.1315, 0.7385, 0.1256], ["S", "4e", 0.4967, 0.6604, 0.3897]], "relaxed_in": "r²SCAN", "starting_structure": "a calculated one from the Materials Project"}, "ground_state": {"method": "r²SCAN", "program": "our DFT code", "energy_above_hull_meV_per_atom": 0, "magnetic_order_without_4f_moments": "none"}, "notes_on_the_results": {"notes": ["The remaining notes are on the crystal's structure and ground state.", "At its size, the gap in r²SCAN is typically 20 to 40% too narrow, by our tests, and can be under half the real one."]}, "run_times": {"this_property": ["Our DFT code, r²SCAN single point with Bader charges (12 atoms, 168 k-points): 20 s on 4 vCPUs (AMD EPYC)."]}}